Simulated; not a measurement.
{"formula": "Sr2ScSb2", "space_group": "Ibam", "property": "a calculation that gave no result", "of": {"calculation": "a fit to the energies of spin orders", "settings": {"transition": "Néel"}}, "method": {"name": "a fit to the energies of spin orders, for the crystal as relaxed in r²SCAN+rVV10", "program": "The DFT code for the ground state"}, "notes": ["The remaining notes are on the crystal's structure and ground state.", "r²SCAN+rVV10 can choose the wrong magnetic order, or give one to a crystal that really has none."], "caution": "Some of these results are doubtful; see the notes after them.", "structure": {"cell": {"a": 7.57, "b": 13.658, "c": 6.709}, "sites": [["Sr", "8j", 0.173, 0.3545, 0], ["Sc", "4a", 0, 0, 0.25], ["Sb", "8j", 0.2336, 0.1137, 0]], "relaxed_in": "r²SCAN+rVV10", "starting_structure": "a calculated one from the Alexandria database"}, "ground_state": {"method": "r²SCAN+rVV10", "program": "dft", "energy_above_hull_meV_per_atom": 74, "magnetic_order": "antiferromagnetic"}, "notes_on_the_results": {"notes": ["Those differ slightly, which adds to the error of any difference between the runs, and can by itself fail a check.", "The calculation in r²SCAN+rVV10 gave no ordering temperature. The couplings were to be fitted to the energies of collinear orders. 12 runs were made, in cells of up to 20 atoms, of which 5 are left out, for moments that changed their sizes or directions. The k-meshes have 30 to 72 points. That leaves too few to fix the couplings, so there are no values. Spins that turn over or change size with their order don't follow a Heisenberg model.", "The remaining notes are on the crystal's structure and ground state.", "Calculated moments can open a gap as narrow as this crystal's in one that is really a metal, as r²SCAN's do in TaSe₂, though a real gap may also be wider."]}, "run_times": {"this_calculation": ["r²SCAN+rVV10 single point, 14 runs (20 atoms, spin-polarised): from 11 s to 34 s (both of those: 30 k-points) on 16 vCPUs (AMD EPYC), summing to 4.2 min.", "r²SCAN+rVV10 single point (10 atoms, 72 k-points, spin-polarised): 47 s on 4 vCPUs (Intel Xeon).", "r²SCAN+rVV10 single point, 2 runs (10 atoms, 72 k-points, spin-polarised): 4.1 to 6.5 min each on 4 vCPUs (Intel Xeon).", "Together these used 1.9 vCPU-hours."]}}